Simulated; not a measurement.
{"formula": "Li2CuSiS4", "space_group": "Pmn2_1", "property": "effective masses", "method": {"name": "r²SCAN without spin–orbit coupling or phonons, as the bare bands' conductivity masses, averaged over each edge's carriers at 300 K", "program": "The DFT code and BoltzTraP2 26.3.1"}, "notes": ["A carrier's mass is the harmonic mean over directions.", "The distance to the next band is the least at one k-point, among the states within 0.1 eV of the edge.", "The masses are averaged over magnetic domains.", "The moments are held in their order, which a real crystal may have lost at 300 K. Another order, even of nearly the same energy, can halve or double a heavy mass.", "The remaining notes are on the crystal's structure and ground state.", "r²SCAN can choose the wrong magnetic order, or give one to a crystal that really has none."], "caution": "Some of these results are doubtful; see the notes after them.", "structure": {"cell": {"a": 7.488, "b": 6.461, "c": 6.299}, "sites": [["Li", "4b", 0.2556, 0.1695, 0], ["Cu", "2a", 0, 0.341, 0.496], ["Si", "2a", 0, 0.6441, 0.9905], ["S", "2a", 0, 0.3397, 0.8693], ["S", "2a", 0, 0.6475, 0.3298], ["S", "4b", 0.2331, 0.8056, 0.885]], "relaxed_in": "r²SCAN", "starting_structure": "a calculated one from the Alexandria database"}, "values": {"electron_mass_mₑ": 9.4, "electron_masses_by_direction_mₑ": {"along a": 5.1, "along c": 12, "along b": 24}, "electron_density_of_states_mass_mₑ": 8.9, "effective_density_of_conduction_states_at_300_K_per_cm3": 6.6e+20, "distance_to_the_next_conduction_band_of_its_spin_eV": 0.0, "hole_mass_mₑ": 1.3, "hole_masses_by_direction_mₑ": {"along a": 0.51, "along c": 4.2, "along b": 8.1}, "hole_density_of_states_mass_mₑ": 2.2, "effective_density_of_valence_states_at_300_K_per_cm3": 8.2e+19, "distance_to_the_next_valence_band_of_its_spin_eV": 0.02}, "ground_state": {"method": "r²SCAN", "program": "dft", "energy_above_hull_meV_per_atom": 69, "magnetic_order": "antiferromagnetic", "kind_of_order_is_decided_in_this_method": false}, "notes_on_the_results": {"notes": ["The gap of these bands, 0.16 eV, is well under HSE06's, 1.22, but HSE06 can overstate the gaps of such compounds, so either may be the nearer.", "The magnetic cell is twice as large as the crystal's primitive cell. That folds the bands, so the next band can be the same one, brought from another wavevector.", "The remaining notes are on the crystal's structure and ground state.", "Calculated moments can open a gap as narrow as this crystal's in one that is really a metal, as r²SCAN's do in TaSe₂, though a real gap may also be wider."], "on_the_method": {"known_error": "We have no test on magnets or on bands as narrow as its electrons', whose masses depend strongly on the functional, and whose real carriers often hop as small polarons."}}, "run_times": {"this_property": ["r²SCAN single point with band energies, 6 runs (32 atoms, 144 k-points, spin-polarised): from 85 s (bands at 33 k-points) to 5.5 min (bands at 74 k-points) on 16 vCPUs (Intel Xeon), summing to 25 min.", "BoltzTraP2, band interpolation and Boltzmann transport (32 atoms, 18 bands, 555 irreducible k-points): 17 s on 4 vCPUs (Intel Xeon).", "Together these used 6.7 vCPU-hours."]}}